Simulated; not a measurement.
{"material": "amorphous Sb₅₀As₁₉S₃₁", "family": "infrared chalcogenide glasses", "design": {"base": "Sb", "second": "S", "second_percent": 31, "third": "As", "third_percent": 19, "fourth": null, "fourth_percent": 0}, "nominal_atomic_percent": {"As": 19.0, "S": 31.0, "Sb": 50.0}, "method": "One cell of this glass, which learned potentials quenched from the melt and DFT then relaxed. One cell's values scatter about the glass's. The melts were cooled under a load, which was chosen to bring six trial glasses near their measured densities. So fast a quench leaves more disorder than a real glass has, and the composition may really crystallise or unmix. VASP then calculated the cells in r²SCAN+rVV10 at one k-point, without spin. A learned potential proposes how the ions follow a strain or a field, and directions in which it slides are pinned. That can leave one cell's modulus a fifth too high. The moduli are Voigt's averages, an upper bound. Neighbours are counted within 0.4 Å of the sum of their covalent radii but not across four-membered rings, and their means are over the atoms. The mean bond length averages each kind of bond's median. The formation energy is from the elements' crystals and molecules, with no correction. The electrons' responses are plain r²SCAN's. The spectrum is of independent electrons on a finer mesh, with the empty bands raised by HSE06's shift. Tauc's line is fitted where α is 100,000 to 400,000 per cm. The index is at 1550 nm, from that spectrum alone. The index leaves out the defects' absorption, below the Tauc gap or under 0.25 eV in r²SCAN. A nearly gapless cell's index can be a fifth from the others'.", "check_against_measurements": {"summary": "Against measurements on chalcogenide films and glasses, this method's mean error, and its root-mean-square error in a change, were: density 3% low and 4% (32 cases, and 1 with no value); Young's modulus 14% low and 20% (32 cases); index 7% high and 11% (18 cases); dielectric constant κ 4% high and 24% (8 cases, and 2 with no value); Tauc gap 22% low and 29% (27 cases). Over amorphous materials of all sorts, they were 1% high and 2% for 50 bond lengths, and 1% high and 13% for 53 coordination numbers. Between like materials the Tauc gap did no better than predicting no change. There were too few cases to judge dielectric constant κ. No formation energy or thermal conductivity was compared.", "properties": {"density": {"bar": "met", "least_change_taken_as_resolved": "10%"}, "Young's modulus": {"bar": "missed, with an error in a change of 20%, against a bar of 13% and 44% for predicting no change", "least_change_taken_as_resolved": "22%"}, "refractive index": {"bar": "missed, with an error in a change of 11%, against a bar of 3.5% and 22% for predicting no change", "least_change_taken_as_resolved": "13%"}, "mean bond length": {"bar": "missed, with an error in a change of 2.7% among films, against a bar of 2% and 22% for predicting no change", "least_change_taken_as_resolved": "4%"}, "mean coordination number": {"bar": "missed, with an error in a change of 13% (15% among films), against a bar of 10% and 69% for predicting no change", "least_change_taken_as_resolved": "17%"}}, "failed": {"Tauc gap, between like materials": "an error in a change of 29%, against a bar of 9% and 24% for predicting no change"}}, "atoms_in_the_cell": {"As": 19, "S": 32, "Sb": 51}, "density_g_per_cm3": 5.103, "youngs_modulus_gpa": 27.24, "mean_coordination": 2.745, "mean_bond_length_angstrom": 2.643, "formation_energy_ev_per_atom": -0.03, "bulk_modulus_gpa": 22.752, "shear_modulus_gpa": 10.473, "failures": [], "structure_from_the_learned_potential": {"cubic_cell_side_angstrom": 14.139, "positions_angstrom": {"As": [[6.088, 7.359, 11.838], [10.841, 12.449, 3.668], [2.377, 13.444, 9.915], [6.06, 1.086, 4.93], [4.55, 11.66, 7.653], [13.199, 5.228, 8.676], [0.514, 6.96, 7.667], [1.933, 11.827, 5.08], [7.439, 9.532, 6.024], [9.274, 13.746, 11.813], [6.591, 5.614, 4.693], [4.353, 2.734, 5.628], [9.548, 13.805, 5.404], [7.886, 3.851, 3.458], [2.737, 6.244, 13.232], [3.917, 13.987, 8.003], [4.345, 11.515, 5.168], [5.908, 4.347, 6.739], [4.265, 4.087, 3.547]], "S": [[13.318, 0.98, 4.457], [10.13, 5.595, 11.912], [2.171, 2.88, 8.325], [13.394, 7.773, 12.312], [13.776, 4.339, 12.378], [11.276, 2.081, 13.052], [9.605, 4.284, 8.385], [7.515, 3.015, 11.309], [8.575, 6.34, 5.653], [8.573, 14.127, 1.608], [10.949, 10.189, 11.546], [7.215, 10.868, 2.979], [0.041, 11.462, 11.647], [13.445, 1.626, 9.849], [6.054, 4.67, 0.212], [0.389, 0.522, 13.024], [8.984, 7.929, 9.16], [10.862, 8.942, 0.962], [11.569, 12.525, 14.117], [0.29, 12.533, 2.082], [1.223, 9.183, 0.358], [11.272, 3.431, 5.805], [10.984, 6.061, 3.089], [13.3, 9.434, 3.809], [5.795, 0.61, 13.627], [3.319, 0.432, 3.188], [0.65, 4.245, 5.235], [4.069, 8.137, 6.662], [7.527, 0.83, 8.414], [4.01, 5.863, 9.515], [2.771, 2.601, 0.09], [3.881, 11.464, 1.703]], "Sb": [[2.334, 7.184, 3.598], [8.136, 1.372, 13.545], [11.152, 9.6, 6.694], [3.491, 5.671, 7.132], [4.217, 4.029, 12.842], [1.855, 6.602, 10.627], [9.452, 5.161, 1.321], [12.883, 3.307, 3.915], [1.843, 0.169, 6.227], [13.968, 6.713, 5.007], [5.937, 2.29, 2.487], [13.96, 2.875, 7.556], [11.146, 5.62, 6.995], [9.564, 1.265, 9.736], [6.683, 7.875, 8.081], [5.227, 8.974, 4.598], [7.95, 7.622, 1.567], [12.573, 10.077, 13.467], [8.218, 8.591, 12.945], [8.786, 11.724, 1.222], [1.923, 10.601, 7.507], [11.909, 6.756, 0.835], [9.756, 11.398, 8.522], [2.605, 9.365, 10.409], [1.078, 5.936, 1.334], [2.476, 13.487, 1.201], [1.453, 9.926, 2.834], [0.338, 12.878, 8.287], [12.549, 13.445, 12.083], [2.144, 10.878, 12.901], [1.998, 3.346, 2.332], [13.499, 2.538, 14.032], [5.864, 2.108, 9.786], [5.129, 13.925, 11.444], [8.418, 5.626, 10.113], [6.731, 11.029, 13.43], [13.397, 9.186, 8.487], [8.278, 2.328, 5.691], [4.419, 8.299, 13.63], [11.735, 3.676, 11.091], [12.794, 11.44, 5.207], [5.508, 9.45, 10.268], [9.308, 8.28, 4.349], [12.495, 14.097, 2.243], [11.671, 8.016, 10.635], [1.653, 1.846, 10.579], [11.097, 13.808, 7.646], [5.267, 6.559, 1.636], [5.484, 12.865, 3.051], [7.376, 12.2, 10.886], [7.638, 12.157, 6.698]]}}, "structure_relaxed_by_dft": {"cubic_cell_side_angstrom": 14.125, "positions_angstrom": {"As": [[6.157, 7.35, 11.88], [10.969, 12.456, 3.587], [2.266, 13.382, 9.883], [5.822, 1.101, 5.102], [4.406, 11.601, 7.715], [13.089, 5.226, 8.632], [0.465, 6.979, 7.77], [1.952, 11.971, 4.951], [7.308, 9.633, 6.111], [9.318, 13.682, 11.708], [6.506, 5.606, 4.751], [4.149, 2.874, 5.658], [9.205, 13.892, 5.328], [7.848, 3.845, 3.542], [2.893, 6.259, 13.286], [3.847, 13.963, 8.028], [4.328, 11.535, 5.228], [5.732, 4.398, 6.825], [4.251, 4.066, 3.48]], "S": [[13.409, 0.95, 4.4], [9.988, 5.4, 11.936], [2.138, 3.022, 8.388], [13.338, 7.815, 12.29], [13.724, 4.334, 12.338], [11.297, 2.005, 12.995], [9.505, 4.292, 8.339], [7.314, 2.974, 11.329], [8.515, 6.36, 5.671], [8.725, 0.071, 1.605], [10.933, 10.308, 11.545], [7.396, 10.951, 3.116], [0.063, 11.446, 11.577], [13.443, 1.623, 9.815], [6.223, 4.595, 0.096], [0.41, 0.519, 12.907], [8.887, 7.951, 9.199], [10.724, 9.083, 0.921], [11.563, 12.58, 14.03], [0.386, 12.44, 1.859], [1.233, 9.149, 0.289], [11.19, 3.327, 5.806], [11.113, 6.184, 3.229], [13.384, 9.307, 3.503], [5.905, 0.327, 13.655], [3.3, 0.33, 3.177], [0.577, 4.255, 5.113], [3.968, 8.181, 6.726], [7.387, 0.904, 8.425], [3.977, 5.968, 9.589], [2.915, 2.539, 0.094], [4.119, 11.449, 1.647]], "Sb": [[2.35, 7.086, 3.546], [8.184, 1.28, 13.497], [11.191, 9.6, 6.534], [3.37, 5.715, 7.2], [4.299, 4.01, 12.804], [1.799, 6.639, 10.711], [9.749, 5.188, 1.373], [12.764, 3.229, 3.887], [1.834, 0.231, 6.227], [13.996, 6.726, 5.025], [5.951, 2.195, 2.609], [13.959, 2.849, 7.572], [11.071, 5.567, 6.901], [9.478, 1.31, 9.682], [6.608, 7.852, 8.048], [5.135, 8.977, 4.676], [8.076, 7.526, 1.542], [12.54, 10.124, 13.461], [8.407, 8.52, 12.947], [9.029, 11.773, 1.378], [1.789, 10.633, 7.34], [12.018, 6.978, 0.994], [10.041, 11.489, 8.415], [2.612, 9.385, 10.409], [1.154, 5.822, 1.21], [2.618, 13.404, 1.121], [1.557, 9.843, 2.706], [0.228, 12.878, 8.23], [12.508, 13.437, 11.951], [2.139, 10.902, 12.858], [2.018, 3.261, 2.288], [13.496, 2.506, 13.975], [5.663, 1.94, 9.912], [5.128, 13.654, 11.504], [8.33, 5.599, 10.09], [6.949, 10.964, 13.513], [13.218, 9.187, 8.54], [8.073, 2.328, 5.793], [4.578, 8.324, 13.734], [11.651, 3.664, 11.055], [12.885, 11.322, 4.942], [5.514, 9.42, 10.28], [9.141, 8.421, 4.44], [12.575, 14.019, 2.158], [11.526, 8.041, 10.672], [1.641, 1.832, 10.617], [10.941, 14.049, 7.394], [5.435, 6.388, 1.618], [5.59, 12.828, 3.134], [7.428, 12.006, 10.878], [7.604, 12.293, 7.032]]}}, "run_times": ["melt and quench on a learned NEP in LAMMPS, and an anneal on PET-MAD-S 1.6, 6 runs (98 to 102 atoms): 950 to 1,001 s each on 4 vCPUs (AMD EPYC).", "r²SCAN+rVV10 relaxation in VASP, 6 runs (98 to 102 atoms): 393 to 1,028 s each on 16 vCPUs (AMD EPYC, Intel Xeon).", "r²SCAN response to a field in VASP, 3 runs (98 to 102 atoms): 2,109 to 3,022 s each on 16 vCPUs (Intel Xeon).", "r²SCAN+rVV10 force constants in VASP, 3 runs (98 to 102 atoms): 385 to 473 s each on 16 vCPUs (AMD EPYC, Intel Xeon).", "r²SCAN+rVV10 elastic constants in VASP, 6 runs (98 to 102 atoms): 573 to 979 s each on 16 vCPUs (AMD EPYC, Intel Xeon).", "HSE06 levels in VASP, 4 runs (98 to 102 atoms): 168 to 199 s each on 16 vCPUs (AMD EPYC, Intel Xeon).", "r²SCAN optical spectrum in VASP, 4 runs (98 to 102 atoms): 369 to 758 s each on 16 vCPUs (AMD EPYC, Intel Xeon).", "r²SCAN response to a field in VASP, with no result: 4,684 s on 16 vCPUs (Intel Xeon)."]}